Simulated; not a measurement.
{"formula": "Mg3Co2Ga3", "space_group": "Pnma", "property": "orbital make-up of the electronic states", "method": {"name": "r²SCAN, with Löwdin's projections of the states", "program": "our DFT code", "known_error": "In our tests on 61 crystals, our DFT code and VASP agreed within 0.05 eV on a centre and 1 point on a share nine times in ten, but another choice of orbitals often changes a share by 10 to 60% of itself, and typically moves a centre by 0.1 eV, or by 0.3 for an early metal's d and 0.7 for a metal's p."}, "notes": ["Our DFT code projects the states on free atoms' orbitals, made orthogonal by Löwdin's method, and our own script averages over energy, so counts and shares are approximate.", "A shell's centre is the mean energy of the middle 80% of its filled states, over all its element's atoms, and its marks are the means around their 10% and 90% points. Its count includes its share of the bonds, so a formally empty shell has one too.", "Energies are from the Fermi level, and states are counted down to −12 eV, or −17 for Ga 4s and Ga 4p. A shell may have gaps between its marks, so its centre is a mean and needn't be a level. Weight in a distant band can pull a mark far out, and the centre too.", "Densities of states are of both spins, and are converged to about 5%, except beside narrow peaks and in dips. Those at the Fermi level are averaged over about 0.1 eV, so beside a steep edge they take in its tail.", "The rest of the states lies in shells that aren't named, such as most elements' outer s, or in no orbital, as between the atoms. Most metals' empty p shells aren't projected on, so their neighbours' counts and shares take in part of that weight.", "The remaining notes are on the crystal's structure and ground state.", "r²SCAN puts the magnetic metals Cr, Fe and Co too low in energy beside many of their compounds, so one that has been made can seem unstable, most of all where that element is among its competing phases.", "r²SCAN can give a metal moments that are too large, or that the real one lacks, and can choose the wrong order."], "caution": "The crystal's structure or ground state is in some doubt; see the notes after the results.", "values": {"filled_shells": {"Co 3d": {"electrons_per_atom": 8.1, "centre_eV": -1.75, "lower_mark_eV": -3.1, "upper_mark_eV": -0.7}, "Ga 4s": {"electrons_per_atom": 1.4, "centre_eV": -6.66, "lower_mark_eV": -9.0, "upper_mark_eV": -2.8}, "Ga 4p": {"electrons_per_atom": 2.9, "centre_eV": -2.99, "lower_mark_eV": -6.4, "upper_mark_eV": -0.9}}, "states_at_the_fermi_level_per_eV_per_atom": 0.39, "mean_states_per_eV_per_atom_in_ranges_from_the_fermi_level": {"−1.5 to 0 eV": 0.75, "−0.3 to 0 eV": 0.3, "0 to 0.3 eV": 0.46, "0 to 1.5 eV": 0.41}, "shares_at_the_fermi_level_percent": {"Co 3d": 51, "Ga 4p": 31, "Ga 4s": 4, "the rest": 14}, "states_at_the_fermi_level_per_eV_per_atom_of_its_element": {"Co 3d": 0.78, "Ga 4s": 0.041, "Ga 4p": 0.32}}, "structure": {"cell": {"a": 7.523, "b": 13.421, "c": 5.256}, "sites": [["Mg", "4c", 0.1988, 0.25, 0.1288], ["Mg", "8d", 0.0479, 0.1095, 0.6058], ["Co", "8d", 0.0923, 0.599, 0.9029], ["Ga", "4c", 0.3603, 0.25, 0.6064], ["Ga", "8d", 0.1967, 0.041, 0.1232]], "relaxed_in": "r²SCAN", "starting_structure": "a calculated one from the Alexandria database"}, "ground_state": {"method": "r²SCAN", "program": "our DFT code", "energy_above_hull_meV_per_atom": 63, "magnetic_order": "antiferromagnetic", "kind_of_order_is_decided_in_this_method": false}, "notes_on_the_results": {"notes": ["Within 1.5 eV of the Fermi level the density of states, per eV and atom and averaged over about 0.1 eV, is highest (1.21) at the lower end of that range. Within 1.5 eV of the Fermi level it is lowest (0.28) at −0.20 eV.", "The remaining notes are on the crystal's structure and ground state.", "The magnetic order is undecided, since the lowest states are too close to rank with confidence."]}, "run_times": {"this_property": ["Our DFT code, r²SCAN single point with density of states (32 atoms, 105 k-points, 585-point k-mesh for the density of states, spin-polarised): 12 min on 16 vCPUs (Intel Xeon)."]}}